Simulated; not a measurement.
{"formula": "Hf2ZrAl2", "space_group": "P4/mbm", "property": "plasma frequency and Fermi velocity", "method": {"name": "r²SCAN", "program": "The DFT code and BoltzTraP2 26.3.1", "known_error": "In our tests on 28 metals, its plasma frequencies missed the measured ones by 13% in the median and were mostly too high, most of all in the magnets Fe and FeSn, at 1.7 and 2.6 times the measured."}, "notes": ["BoltzTraP2 interpolated the bands from 120 irreducible k-points. The sums over the Fermi surface are at 300 K, without spin–orbit coupling. The plasma frequency is Drude's, unscreened. All electrons are taken to have one mean free path λ, which isn't calculated. Correlations that make electrons heavier are left out."], "structure": {"cell": {"a": 7.652, "c": 3.397}, "sites": [["Hf", "4g", 0.1773, 0.6773, 0], ["Zr", "2b", 0, 0, 0.5], ["Al", "4h", 0.3801, 0.8801, 0.5]], "relaxed_in": "r²SCAN", "starting_structure": "a calculated one from the Alexandria database"}, "values": {"plasma_frequency_eV": 4.42, "rms_fermi_velocity_1e5_m_per_s": 3.91, "resistivity_times_mean_free_path_1e-16_ohm_m2": 10.7, "lowest_plasma_frequency_eV": 2.97, "highest_plasma_frequency_eV": 6.4, "resistivity_times_mean_free_path_along_best_axis_1e-16_ohm_m2": 5.66, "resistivity_times_mean_free_path_along_worst_axis_1e-16_ohm_m2": 19.5}, "ground_state": {"method": "r²SCAN", "program": "dft", "energy_above_hull_meV_per_atom": 67, "magnetic_order": "none"}, "notes_on_the_results": {"notes": ["The plasma frequency is 2.97 eV in the ab plane and 6.40 along c, with a root mean square of 4.42. On their own k-mesh, these sums have 0.97 states per eV and atom at the Fermi level.", "The resistivity times λ is 19.5 × 10⁻¹⁶ Ω m² in the ab plane and 5.66 along c, with a harmonic mean of 10.7."]}, "run_times": {"this_property": ["r²SCAN single point with band energies (10 atoms, 216 k-points, bands at 48 k-points): 18 s on 4 vCPUs (AMD EPYC).", "r²SCAN single point with band energies, 2 runs (10 atoms, 216 k-points): 8 s (bands at 120 k-points) and 17 s (bands at 320 k-points) on 16 vCPUs (AMD EPYC).", "BoltzTraP2, band interpolation and Boltzmann transport, 2 runs (10 atoms, 10 bands): 4 s (48 irreducible k-points) and 4 s (120 irreducible k-points) on 4 vCPUs.", "Together these used 8.4 vCPU-minutes."]}}